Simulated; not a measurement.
{"formula": "Ba2Ag4Au3In", "space_group": "P-4m2", "property": "electric field gradients and quadrupole couplings", "method": {"name": "r²SCAN", "program": "dft", "known_error": "These runs use's own PAW data, which differ from the ground state's."}, "notes": ["The gradients are for atoms at rest. Vzz is the tensor's principal value of largest size. A coupling is the size of eQVzz/h, for the isotope's tabulated quadrupole moment Q (Stone, IAEA, INDC(NDS)-0833, 2021). A site's number counts its element's sites in the structure's order.", "Spin–orbit coupling is left out, which can move the gradients at and beside Au and In. In our tests it moved some heavy elements' by next to nothing, and Bi's in Bi₂Se₃ by over half."], "caution": "Some of these results are doubtful; see the notes after them.", "structure": {"cell": {"a": 4.457, "c": 12.471}, "sites": [["Ba", "2g", 0, 0.5, 0.2403], ["Ag", "1a", 0, 0, 0], ["Ag", "1b", 0.5, 0.5, 0], ["Ag", "2g", 0, 0.5, 0.6405], ["Au", "1c", 0.5, 0.5, 0.5], ["Au", "2g", 0, 0.5, 0.8604], ["In", "1d", 0, 0, 0.5]], "relaxed_in": "r²SCAN", "starting_structure": "a calculated one from the Alexandria database"}, "values": {"sites": {"Ba": {"Vzz_1e21_V_per_m2": 3.17, "asymmetry": 0.83, "isotope": "137Ba", "quadrupole_coupling_size_MHz": 18.1, "highest_NQR_line_MHz": 10.0}, "Ag1": {"Vzz_1e21_V_per_m2": 3.16, "asymmetry": 0.0}, "Ag2": {"Vzz_1e21_V_per_m2": 3.4, "asymmetry": 0.0}, "Ag3": {"Vzz_1e21_V_per_m2": -8.72, "asymmetry": 0.18}, "Au1": {"Vzz_1e21_V_per_m2": 3.82, "asymmetry": 0.0, "Vzz_axis": "along c", "isotope": "197Au", "quadrupole_coupling_size_MHz": 50.6, "highest_NQR_line_MHz": 25.3}, "Au2": {"Vzz_1e21_V_per_m2": -24.7, "asymmetry": 0.05, "Vzz_axis": "along c (towards a neighbouring Ag)", "isotope": "197Au", "quadrupole_coupling_size_MHz": 327, "highest_NQR_line_MHz": 164}, "In": {"Vzz_1e21_V_per_m2": -11.5, "asymmetry": 0.0, "isotope": "115In", "quadrupole_coupling_size_MHz": 214, "highest_NQR_line_MHz": 35.7}}}, "ground_state": {"method": "r²SCAN", "program": "dft", "energy_above_hull_meV_per_atom": 76, "magnetic_order": "none"}, "notes_on_the_results": {"notes": ["At Au1, a coarser mesh of k-points changes the gradient by 7%.", "By Löwdin's projections in the DFT code, Au1's d orbitals hold 9.75 electrons, and dxy + dx²−y² − (dxz + dyz)/2 − dz² is −0.03, with z along the axis of Vzz; Au2's d orbitals hold 9.75 electrons, and dxy + dx²−y² − (dxz + dyz)/2 − dz² is 0.00, with z along the axis of Vzz. These counts move charge from anions to cations, so they compare only between sites with like neighbours, and to about 0.03 electron. A positive imbalance makes Vzz more positive, but uneven p orbitals, which aren't counted, often outweigh it.", "The gradient at Au1 and Au2 is less sure than the known error says. Those of linear gold(I) were 11 to 38% too small, and those of square-planar gold(III) up to 1.9 mm/s off, most of all where the measured one is near zero.", "At Ba, Ag1, Ag2, Ag3 and In, a coarser mesh of k-points may change the gradient by up to a quarter, or by 0.04 × 10²¹ V/m² where it is small.", "Where the asymmetry is near 1, Vzz's sign and axis say little."]}, "run_times": {"this_property": ["r²SCAN single point with electric field gradients (10 atoms, 1,620 k-points): 92 s on 4 vCPUs (Intel Xeon).", "r²SCAN single point with electric field gradients on a coarser k-mesh as a check (10 atoms, 768 k-points): 82 s on 4 vCPUs (Intel Xeon).", "r²SCAN single point (10 atoms, 384 k-points): 62 s on 4 vCPUs (AMD EPYC).", "Together these used 16 vCPU-minutes."]}}